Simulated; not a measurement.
{"formula": "Cu6Ga6Sn", "space_group": "Immm", "property": "orbital make-up of the electronic states", "method": {"name": "r²SCAN, with Löwdin's projections of the states", "program": "our DFT code", "known_error": "In our tests on 61 crystals, our DFT code and VASP agreed within 0.05 eV on a centre and 1 point on a share nine times in ten, but another choice of orbitals often changes a share by 10 to 60% of itself, and typically moves a centre by 0.1 eV, or by 0.3 for an early metal's d and 0.7 for a metal's p."}, "notes": ["Our DFT code projects the states on free atoms' orbitals, made orthogonal by Löwdin's method, and our own script averages over energy, so counts and shares are approximate.", "A shell's centre is the mean energy of the middle 80% of its filled states, over all its element's atoms, and its marks are the means around their 10% and 90% points. Its count includes its share of the bonds, so a formally empty shell has one too.", "Energies are from the Fermi level, and states are counted down to −12 eV, or −17 for Ga 4s, Ga 4p, Sn 5s and Sn 5p. A shell may have gaps between its marks, so its centre is a mean and needn't be a level. Weight in a distant band can pull a mark far out, and the centre too.", "Densities of states are of both spins, and are converged to about 5%, except beside narrow peaks and in dips. Those at the Fermi level are averaged over about 0.1 eV, so beside a steep edge they take in its tail.", "The rest of the states lies in shells that aren't named, such as most elements' outer s, or in no orbital, as between the atoms. Most metals' empty p shells aren't projected on, so their neighbours' counts and shares take in part of that weight.", "These states are calculated without spin–orbit coupling, which would split Sn 5p.", "The remaining notes are on the crystal's structure and ground state.", "r²SCAN puts grey tin, the reference for Sn, about 0.1 eV per atom too far below white tin, the metal (against the real difference in Mehl et al., arXiv:2010.07168). So a metal's formation energy can be about 0.1 eV too high for each Sn atom, as our fit to measured intermetallics also finds, with a wide scatter. That changes its energy above the hull only where elemental Sn is a competing phase."], "structure": {"cell": {"a": 5.057, "b": 8.561, "c": 8.784}, "sites": [["Cu", "4g", 0, 0.2448, 0], ["Cu", "8k", 0.25, 0.25, 0.25], ["Ga", "4h", 0, 0.1508, 0.5], ["Ga", "4i", 0, 0, 0.1869], ["Ga", "4j", 0.5, 0, 0.3454], ["Sn", "2b", 0, 0.5, 0.5]], "relaxed_in": "r²SCAN", "starting_structure": "a calculated one from the Alexandria database"}, "values": {"filled_shells": {"Cu 3d": {"electrons_per_atom": 9.7, "centre_eV": -3.65, "lower_mark_eV": -4.9, "upper_mark_eV": -2.6}, "Ga 4s": {"electrons_per_atom": 1.2, "centre_eV": -6.36, "lower_mark_eV": -10.4, "upper_mark_eV": -1.4}, "Ga 4p": {"electrons_per_atom": 2.3, "centre_eV": -4.27, "lower_mark_eV": -9.1, "upper_mark_eV": -0.7}, "Sn 5s": {"electrons_per_atom": 1.6, "centre_eV": -5.97, "lower_mark_eV": -10.6, "upper_mark_eV": -1.0}, "Sn 5p": {"electrons_per_atom": 2.2, "centre_eV": -4.56, "lower_mark_eV": -8.9, "upper_mark_eV": -1.3}}, "states_at_the_fermi_level_per_eV_per_atom": 0.3, "mean_states_per_eV_per_atom_in_ranges_from_the_fermi_level": {"−1.5 to 0 eV": 0.31, "−0.3 to 0 eV": 0.32, "0 to 0.3 eV": 0.29, "0 to 1.5 eV": 0.28}, "shares_at_the_fermi_level_percent": {"Ga 4p": 50, "Cu 3d": 15, "Ga 4s": 14, "Sn 5p": 4, "Sn 5s": 2, "the rest": 14}, "states_at_the_fermi_level_per_eV_per_atom_of_its_element": {"Cu 3d": 0.1, "Ga 4s": 0.093, "Ga 4p": 0.33, "Sn 5s": 0.091, "Sn 5p": 0.16}}, "ground_state": {"method": "r²SCAN", "program": "our DFT code", "energy_above_hull_meV_per_atom": 98, "magnetic_order": "none"}, "notes_on_the_results": {"notes": ["Within 1.5 eV of the Fermi level the density of states, per eV and atom and averaged over about 0.1 eV, is highest (0.35) at the lower end of that range. Within 1.5 eV of the Fermi level it is lowest (0.26) at +0.35 eV."]}, "run_times": {"this_property": ["Our DFT code, r²SCAN single point with density of states (13 atoms, 8×8×8 k-mesh, 15×15×15 k-mesh for the density of states): 2.3 min on 16 vCPUs (Intel Xeon)."]}}